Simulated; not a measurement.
{"series": "Ions by the loss of X from Ge(SiH3)X, in the gas", "what_changes": "the ligand X", "about": "These values are gathered from the members' own records, and the series may have further members that aren't given here. A pair of members is compared in the methods that have both. The methods disagree on it if two put it in opposite orders, each by more than any stated margin, and it's otherwise too close to tell if one is within that margin. Signs are counted likewise. A percentage is null where the mean size is within the margin. Agreement between methods doesn't show that they're right.", "quantities": [{"quantity": "the threshold at 0 K of dissociative attachment, with the electron on what is lost, in eV", "methods_and_checks": ["A threshold is the least energy that an electron has to bring for the parts at rest, with no barrier or resonance calculated, and a negative one means that the step gives out energy. Single points in PySCF, in a triple-zeta basis with diffuse functions (quadruple zeta for CCSD(T)), on ωB97X-D3(BJ) structures, with a shared spin–orbit shift and, unless the value is vertical, zero-point energy. A member may never have been made. Each ion has the lowest form that any start reached. Other isomers weren't searched for, and may lie lower. Thresholds of attachment aren't checked against measurements."], "members": [{"member": "e⁻ + GeH(SiH3) → Ge(SiH3) + H⁻ (X = H)", "ωB97M-V": 2.11, "PBE0-D3(BJ)": 2.2, "r²SCAN-D4": 2.14, "B2GP-PLYP-D3(BJ)": 2.3, "CCSD(T)": 2.18}, {"member": "e⁻ + GeMe(SiH3) → Ge(SiH3) + CH3⁻ (X = Me)", "ωB97M-V": 2.6, "PBE0-D3(BJ)": 2.68, "r²SCAN-D4": 2.59, "B2GP-PLYP-D3(BJ)": 2.66, "CCSD(T)": 2.6}, {"member": "e⁻ + Ge(SiH3)2 → Ge(SiH3) + SiH3⁻ (X = SiH3, silyl)", "ωB97M-V": 1.05, "PBE0-D3(BJ)": 1.16, "r²SCAN-D4": 1.1, "B2GP-PLYP-D3(BJ)": 1.25, "CCSD(T)": 1.1}], "agreement": {"margin": 0.05, "all methods": {"on_each_member's_sign": {"agree": 3, "disagree": 0}, "on_each_pair's_order": {"agree": 3, "disagree": 0}}, "PBE0-D3(BJ) against ωB97M-V": {"on_each_member's_sign": {"agree": 3, "disagree": 0}, "on_each_pair's_order": {"agree": 3, "disagree": 0}, "mean_difference": 0.0933, "mean_absolute_difference_as_percent_of_the_mean_size": 4.9, "mean_absolute_difference_in_changes_between_members_as_percent_of_their_mean_size": 1.9}, "r²SCAN-D4 against ωB97M-V": {"on_each_member's_sign": {"agree": 3, "disagree": 0}, "on_each_pair's_order": {"agree": 3, "disagree": 0}, "mean_difference": 0.0233, "mean_absolute_difference_as_percent_of_the_mean_size": 1.6, "mean_absolute_difference_in_changes_between_members_as_percent_of_their_mean_size": 3.9}, "B2GP-PLYP-D3(BJ) against ωB97M-V": {"on_each_member's_sign": {"agree": 3, "disagree": 0}, "on_each_pair's_order": {"agree": 3, "disagree": 0}, "mean_difference": 0.15, "mean_absolute_difference_as_percent_of_the_mean_size": 7.8, "mean_absolute_difference_in_changes_between_members_as_percent_of_their_mean_size": 9.0}, "CCSD(T) against ωB97M-V": {"on_each_member's_sign": {"agree": 3, "disagree": 0}, "on_each_pair's_order": {"agree": 3, "disagree": 0}, "mean_difference": 0.04, "mean_absolute_difference_as_percent_of_the_mean_size": 2.1, "mean_absolute_difference_in_changes_between_members_as_percent_of_their_mean_size": 4.5}}}, {"quantity": "the threshold at 0 K of dissociative ionisation, in eV", "methods_and_checks": ["A threshold is the least energy that an electron has to bring for the parts at rest, with no barrier or resonance calculated, and a negative one means that the step gives out energy. Single points in PySCF, in a triple-zeta basis with diffuse functions (quadruple zeta for CCSD(T)), on ωB97X-D3(BJ) structures, with a shared spin–orbit shift and, unless the value is vertical, zero-point energy. A member may never have been made. Each ion has the lowest form that any start reached. Other isomers weren't searched for, and may lie lower. The check that follows covers only the members that are marked as within it. On 16 measured thresholds of dissociative ionisation (of halomethanes, three hydrides and three carbonyls), ωB97M-V is off by a mean of 0.25 eV (2.1%), which passes the limit of 3% that was set beforehand, as do its trends."], "members": [{"member": "e⁻ + GeH(SiH3) → Ge(SiH3)⁺ + H + 2 e⁻ (X = H)", "ωB97M-V": 10.32, "PBE0-D3(BJ)": 10.34, "r²SCAN-D4": 10.52, "B2GP-PLYP-D3(BJ)": 10.28, "CCSD(T)": 10.42}, {"member": "e⁻ + GeMe(SiH3) → Ge(SiH3)⁺ + CH3 + 2 e⁻ (X = Me)", "ωB97M-V": 10.09, "PBE0-D3(BJ)": 10.16, "r²SCAN-D4": 10.16, "B2GP-PLYP-D3(BJ)": 10.09, "CCSD(T)": 10.17}, {"member": "e⁻ + Ge(SiH3)2 → Ge(SiH3)⁺ + SiH3 + 2 e⁻ (X = SiH3, silyl)", "ωB97M-V": 9.94, "PBE0-D3(BJ)": 10.03, "r²SCAN-D4": 10.07, "B2GP-PLYP-D3(BJ)": 9.97, "CCSD(T)": 10.0}], "agreement": {"margin": 0.05, "all methods": {"on_each_member's_sign": {"agree": 3, "disagree": 0}, "on_each_pair's_order": {"agree": 3, "disagree": 0}}, "PBE0-D3(BJ) against ωB97M-V": {"on_each_member's_sign": {"agree": 3, "disagree": 0}, "on_each_pair's_order": {"agree": 3, "disagree": 0}, "mean_difference": 0.06, "mean_absolute_difference_as_percent_of_the_mean_size": 0.6, "mean_absolute_difference_in_changes_between_members_as_percent_of_their_mean_size": 18.4}, "r²SCAN-D4 against ωB97M-V": {"on_each_member's_sign": {"agree": 3, "disagree": 0}, "on_each_pair's_order": {"agree": 3, "disagree": 0}, "mean_difference": 0.133, "mean_absolute_difference_as_percent_of_the_mean_size": 1.3, "mean_absolute_difference_in_changes_between_members_as_percent_of_their_mean_size": 34.2}, "B2GP-PLYP-D3(BJ) against ωB97M-V": {"on_each_member's_sign": {"agree": 3, "disagree": 0}, "on_each_pair's_order": {"agree": 3, "disagree": 0}, "mean_difference": -0.00333, "mean_absolute_difference_as_percent_of_the_mean_size": 0.2, "mean_absolute_difference_in_changes_between_members_as_percent_of_their_mean_size": 18.4}, "CCSD(T) against ωB97M-V": {"on_each_member's_sign": {"agree": 3, "disagree": 0}, "on_each_pair's_order": {"agree": 3, "disagree": 0}, "mean_difference": 0.08, "mean_absolute_difference_as_percent_of_the_mean_size": 0.8, "mean_absolute_difference_in_changes_between_members_as_percent_of_their_mean_size": 10.5}}}, {"quantity": "the threshold at 0 K of dissociative attachment, with the electron on what remains, in eV", "methods_and_checks": ["A threshold is the least energy that an electron has to bring for the parts at rest, with no barrier or resonance calculated, and a negative one means that the step gives out energy. Single points in PySCF, in a triple-zeta basis with diffuse functions (quadruple zeta for CCSD(T)), on ωB97X-D3(BJ) structures, with a shared spin–orbit shift and, unless the value is vertical, zero-point energy. A member may never have been made. Each ion has the lowest form that any start reached. Other isomers weren't searched for, and may lie lower. Thresholds of attachment aren't checked against measurements."], "members": [{"member": "e⁻ + GeH(SiH3) → Ge(SiH3)⁻ + H (X = H)", "ωB97M-V": 1.31, "PBE0-D3(BJ)": 1.09, "r²SCAN-D4": 0.99, "B2GP-PLYP-D3(BJ)": 1.24, "CCSD(T)": 1.24}, {"member": "e⁻ + GeMe(SiH3) → Ge(SiH3)⁻ + CH3 (X = Me)", "ωB97M-V": 1.09, "PBE0-D3(BJ)": 0.91, "r²SCAN-D4": 0.63, "B2GP-PLYP-D3(BJ)": 1.04, "CCSD(T)": 0.99}, {"member": "e⁻ + Ge(SiH3)2 → Ge(SiH3)⁻ + SiH3 (X = SiH3, silyl)", "ωB97M-V": 0.93, "PBE0-D3(BJ)": 0.78, "r²SCAN-D4": 0.55, "B2GP-PLYP-D3(BJ)": 0.92, "CCSD(T)": 0.82}], "agreement": {"margin": 0.05, "all methods": {"on_each_member's_sign": {"agree": 3, "disagree": 0}, "on_each_pair's_order": {"agree": 3, "disagree": 0}}, "PBE0-D3(BJ) against ωB97M-V": {"on_each_member's_sign": {"agree": 3, "disagree": 0}, "on_each_pair's_order": {"agree": 3, "disagree": 0}, "mean_difference": -0.183, "mean_absolute_difference_as_percent_of_the_mean_size": 16.5, "mean_absolute_difference_in_changes_between_members_as_percent_of_their_mean_size": 18.4}, "r²SCAN-D4 against ωB97M-V": {"on_each_member's_sign": {"agree": 3, "disagree": 0}, "on_each_pair's_order": {"agree": 3, "disagree": 0}, "mean_difference": -0.387, "mean_absolute_difference_as_percent_of_the_mean_size": 34.8, "mean_absolute_difference_in_changes_between_members_as_percent_of_their_mean_size": 36.8}, "B2GP-PLYP-D3(BJ) against ωB97M-V": {"on_each_member's_sign": {"agree": 3, "disagree": 0}, "on_each_pair's_order": {"agree": 3, "disagree": 0}, "mean_difference": -0.0433, "mean_absolute_difference_as_percent_of_the_mean_size": 3.9, "mean_absolute_difference_in_changes_between_members_as_percent_of_their_mean_size": 15.8}, "CCSD(T) against ωB97M-V": {"on_each_member's_sign": {"agree": 3, "disagree": 0}, "on_each_pair's_order": {"agree": 3, "disagree": 0}, "mean_difference": -0.0933, "mean_absolute_difference_as_percent_of_the_mean_size": 8.4, "mean_absolute_difference_in_changes_between_members_as_percent_of_their_mean_size": 10.5}}}]}